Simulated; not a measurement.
{"formula": "SrPdPtSi2", "space_group": "I-4m2", "property": "Bader charges", "method": {"name": "r²SCAN, with Bader's analysis of the density", "program": "our DFT code", "known_error": "In our tests on over 100 crystals, our DFT code's and VASP's mean charges of an element differed by 0.01 e in the median, and by about 0.3 e at most, in perchlorates, where our DFT code's match a calculation with all the electrons."}, "notes": ["A Bader charge is not an oxidation state: in a salt it's usually smaller, and in an alloy it also counts how the atoms share the space.", "Our own script averages the atoms' charges, and gives any maximum of the density on a bond between two like atoms of a non-metal or metalloid to those atoms.", "Electrons between the atoms, as in an electride, count as an atom's unless the density has a maximum there.", "The values leave out spin–orbit coupling."], "structure": {"cell": {"a": 4.296, "c": 10.033}, "sites": [["Sr", "2a", 0, 0, 0], ["Pd", "2c", 0, 0.5, 0.25], ["Pt", "2d", 0, 0.5, 0.75], ["Si", "4e", 0, 0, 0.3713]], "relaxed_in": "r²SCAN", "starting_structure": "a calculated one from the Alexandria database"}, "values": {"mean_charges_e": {"Sr": 1.4, "Pd": -0.69, "Pt": -1.33, "Si": 0.31}, "mean_basin_volumes_Å3": {"Sr": 17.1, "Pd": 19.7, "Pt": 23.7, "Si": 16.1}}, "ground_state": {"method": "r²SCAN", "program": "our DFT code", "energy_above_hull_meV_per_atom": 29, "magnetic_order": "none"}, "run_times": {"this_property": ["Our DFT code, r²SCAN single point with Bader charges (5 atoms, 972 k-points): 10 s on 4 vCPUs (AMD EPYC)."]}}